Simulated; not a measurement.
{"formula": "LaPtAl", "space_group": "Pnma", "property": "Bader charges", "method": {"name": "r²SCAN, with Bader's analysis of the density", "program": "our DFT code", "known_error": "In our tests on over 100 crystals, our DFT code's and VASP's mean charges of an element differed by 0.01 e in the median, and by about 0.3 e at most, in perchlorates, where our DFT code's match a calculation with all the electrons."}, "notes": ["A Bader charge is not an oxidation state: in a salt it's usually smaller, and in an alloy it also counts how the atoms share the space.", "Our own script averages the atoms' charges, and gives any maximum of the density on a bond between two like atoms of a non-metal or metalloid to those atoms.", "Electrons between the atoms, as in an electride, count as an atom's unless the density has a maximum there.", "The values leave out spin–orbit coupling."], "structure": {"cell": {"a": 7.298, "b": 4.567, "c": 7.838}, "sites": [["La", "4c", 0.0384, 0.25, 0.1755], ["Pt", "4c", 0.2874, 0.25, 0.8822], ["Al", "4c", 0.1383, 0.25, 0.5659]], "relaxed_in": "r²SCAN", "starting_structure": "a calculated one from the Materials Project"}, "values": {"mean_charges_e": {"La": 1.43, "Pt": -2.7, "Al": 1.27}, "mean_basin_volumes_Å3": {"La": 21.6, "Pt": 32.5, "Al": 11.2}}, "ground_state": {"method": "r²SCAN", "program": "our DFT code", "energy_above_hull_meV_per_atom": 0, "magnetic_order": "none"}, "run_times": {"this_property": ["Our DFT code, r²SCAN single point with Bader charges (12 atoms, 320 k-points): 29 s on 4 vCPUs (AMD EPYC)."]}}